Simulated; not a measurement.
{"formula": "CaRhPdP2", "space_group": "I-4m2", "property": "optical response and colour of a metal", "method": {"name": "r²SCAN", "program": "dft", "known_error": "In our tests on 21 metals, its reflectance near 633 nm missed the measured one by 4 percentage points in the median, but by 19 to 28 in copper, TiN and AuAl₂, and in an earlier test by 38 in VN."}, "notes": ["The spectrum is that of independent particles, without local fields or spin–orbit coupling. The free electrons' damping isn't calculated, but taken as 0.1 eV. The transitions between bands are smeared by 0.1 eV, and their lifetimes, which would smooth peaks and dips, are left out.", "A reflectance is a flat surface's at normal incidence, and the colour is that of its mirror reflection in daylight. They and ε are means over polarisations. The film is free-standing and has that mean ε, and the sunlight is AM1.5G. The sphere is far smaller than the wavelength, and a value for a range is a mean over photon energy.", "The lowest plasmon is taken as the first energy at which ε₁ rises through zero with an ε₂ under 2, or under 5 if that zero is sharp. The strongest peak of energy loss can lie far higher. Over 8 eV ε₁ often grazes zero, so the plasmon can be many eV wide, and another zero could have counted. Its energy hasn't been tested against measurement."], "structure": {"cell": {"a": 4.062, "c": 9.711}, "sites": [["Ca", "2a", 0, 0, 0], ["Rh", "2c", 0, 0.5, 0.25], ["Pd", "2d", 0, 0.5, 0.75], ["P", "4e", 0, 0, 0.3884]], "relaxed_in": "r²SCAN", "starting_structure": "a calculated one from the Open Quantum Materials Database"}, "values": {"unscreened_plasma_energy_of_free_electrons_eV": 3.91, "least_unscreened_plasma_energy_over_polarisations_eV": 2.93, "polarisation_of_plasmon_and_onset": "along c", "lowest_plasmon_eV": 16.17, "interband_onset_eV": null, "reflectance_percent": {"450 nm": 43, "550 nm": 42, "633 nm": 51, "650 nm": 52}, "permittivity_at_633_nm": {"ε1": -2.0, "ε2": 15}, "interband_ε2": {"0.5 eV": 32, "0.75 eV": 21, "1 eV": 24, "1.25 eV": 20, "1.5 eV": 20, "2 eV": 14, "3 eV": 9.8, "5 eV": 6.1}, "plasmonic_quality_−ε1/ε2_at_633_nm": 0.13, "colour_CIELAB": {"L*": 73, "a*": 5, "b*": 2, "C*": 6}, "sunlight_absorbed_by_an_opaque_piece_percent": 49, "daylight_through_a_10_nm_film_percent": 40, "width_of_hyperbolic_range_eV": 0.0, "absorption_of_a_small_sphere_in_water_um2_per_um3": {"400 to 700 nm": 18, "700 to 1350 nm": 5.4}, "mean_interband_ε2_from_800_to_2500_nm": 22}, "ground_state": {"method": "r²SCAN", "program": "dft", "energy_above_hull_meV_per_atom": 63, "magnetic_order": "none"}, "notes_on_the_results": {"notes": ["The free electrons' plasma energy is 3.91 eV (2.9 across c and 5.4 along c). The plasmon is given for light polarised along c, where the crystal conducts best. That polarisation's ε₁ first rises through zero at 3.42 eV, but with an ε₂ of 5.7 that is too damped to count as a plasmon. The lowest zero that is sharp, or has little loss, is the plasmon at 16.17 eV.", "Up to 8 eV, the mean ε₂ of the transitions between bands has a local peak of 12 at 3.6 eV. For light polarised along c, the ε₂ of the transitions between bands is already over 1 at 0.3 eV, the lowest energy that is looked at, so no onset is given. A clear window, in which it stays under 1 just above the plasmon, is looked for only where the plasmon lies under 5 eV.", "At 633 nm, by axis, ε is 1.7 + 14i across c and −9.2 + 17i along c. Depending on the polarisation, it reflects 45% across c and 64% along c, a contrast of 19 points.", "Between 0.5 and 5 eV, a small sphere of it in water absorbs with its most prominent peak at 2.16 eV, where its cross-section for each volume is 17 μm² per μm³ and ε is 2.3 + 8.7i for the polarisation that absorbs most. By 5 eV that cross-section has risen further, to 56. The sphere's plasmon needs ε₁ near −3.5 and a small ε₂.", "From 0.72 eV to 3.42 eV, ε₁ is negative for one polarisation and positive for another, and that is the widest of several such stretches. But to count as hyperbolic it has to be larger in size than ε₂ in both, and no such range is 0.05 eV wide. Within that stretch it comes nearest at 2.29 eV, where ε is 5.6 + 7.0i across c and −8.9 + 12i along c."]}, "run_times": {"this_property": ["r²SCAN single point with independent-particle optics (5 atoms, 864 k-points, 69 bands, k·p interpolation between the k-points): 51 s on 4 vCPUs (AMD EPYC)."]}}